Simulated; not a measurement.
{"formula": "CaAg4Al", "space_group": "Cmmm", "property": "relaxed structure and formation energy", "method": {"name": "r²SCAN", "program": "dft", "known_error": "On alloys and other crystals with few anions or none in our tests, it missed measured formation enthalpies by 0.05 eV per atom and volumes by 1.5% on average. Its competing phases and elements may have used one too. Put on one zero, their energies agreed within 0.13 meV per atom in nine of ten, but about one magnetic run in fifty ended in another state."}, "notes": ["A learned potential took the relaxation's first steps, and DFT finished it. No distortion of lower symmetry was looked for, except any that an order of spins or orbitals brings, so the crystal may be unstable against one.", "The hull is built from a list of measured and predicted phases of these elements, in the same method. Most of those were relaxed by a learned potential and then loosely by DFT, which in a few left the potential's cell as it was.", "In our tests the cohesive energies of 22 transition metals missed by 0.4 eV per atom on average, and a compound carries its elements' errors in proportion.", "The states at the Fermi level are averaged over about 0.1 eV.", "A label such as Ag1 counts that element's sites, in the structure's order.", "The formation energy is relative to fcc Ca, fcc Ag and fcc Al.", "Our list of phases has no other structure of this formula, so none was compared."], "structure": {"cell": {"a": 5.691, "b": 9.227, "c": 4.582}, "sites": [["Ca", "2a", 0, 0, 0], ["Ag", "4f", 0.25, 0.25, 0.5], ["Ag", "4i", 0, 0.3443, 0], ["Al", "2c", 0.5, 0, 0.5]], "relaxed_in": "r²SCAN", "before_relaxation": {"source": "a calculated one, made by putting other elements into a structure from the Materials Project or the Crystallography Open Database and relaxing it with the learned potential PET-OMat", "space_group": "Cmmm", "cell": {"a": 5.772, "b": 9.311, "c": 4.599}, "sites": [["Ca", "2a", 0, 0, 0], ["Ag", "4f", 0.25, 0.25, 0.5], ["Ag", "4i", 0, 0.344, 0], ["Al", "2c", 0.5, 0, 0.5]]}}, "values": {"formation_energy_eV_per_atom": -0.223, "energy_above_hull_meV_per_atom": 0, "cohesive_energy_eV_per_atom": 3.08, "band_gap_eV": 0.0, "states_at_fermi_level_per_eV_per_atom": 0.42, "unenhanced_sommerfeld_coefficient_mJ_per_K2_per_mol_of_atoms": 0.98, "density_g_per_cm3": 6.88, "volume_Å3_per_atom": 20.05, "magnetic_order": "none", "dimensions_of_bonding": 3, "is_polar": false, "nearest_neighbours_Å": {"Ag–Al": 2.7, "Ca–Ag": 3.18}, "neighbours": {"Ca": "14 Ag (2 at 3.18, 4 at 3.19 and 8 at 3.55 Å) and 4 Al at 3.65 Å", "Ag1": "2 Al at 2.71 Å, 6 Ag (4 at 2.83 and 2 at 2.85 Å) and 4 Ca at 3.55 Å [distorted icosahedron]", "Ag2": "2 Al at 2.70 Å, 7 Ag (4 at 2.83, 1 at 2.87 and 2 at 3.34 Å) and 3 Ca (1 at 3.18 and 2 at 3.19 Å)", "Al": "8 Ag (4 at 2.70 and 4 at 2.71 Å) and 4 Ca at 3.65 Å [distorted icosahedron]"}, "lowest_mixture_of_other_formulas": [{"formula": "Ca2Ag7", "space_group": "Cmcm", "share_of_atoms": 0.477, "formation_energy_eV_per_atom": -0.218, "structure_is_from": "the Materials Project"}, {"formula": "CaAg8Al4", "space_group": "I4/mmm", "share_of_atoms": 0.295, "formation_energy_eV_per_atom": -0.183, "structure_is_from": "OQMD"}, {"formula": "CaAg3Al2", "space_group": "Cmmm", "share_of_atoms": 0.227, "formation_energy_eV_per_atom": -0.275, "structure_is_by_analogy": true}], "energy_above_that_mixture_meV_per_atom": -2}, "notes_on_the_results": {"notes": ["The relaxed crystal is itself among the listed phases, one built by analogy with a form of CeCu₄Al.", "No lower state came from starting with parallel spins."]}, "run_times": {"relaxation_and_ground_state": ["The learned potential PET-MAD, first guess at the structure, which DFT may not use (6 atoms): 8 s on 4 vCPUs (Intel Xeon).", "r²SCAN single point, 5 runs (6 atoms): from 7 s (256 k-points, light settings) to 16 s (756 k-points) on 4 vCPUs, summing to 58 s.", "r²SCAN relaxation, 2 runs (6 atoms, 5 steps): 10 s (336 k-points) and 19 s (756 k-points) on 4 vCPUs.", "r²SCAN single point with band energies (6 atoms, 360 k-points, bands at 283 k-points): 9 s on 16 vCPUs (AMD EPYC).", "Together these used 8.7 vCPU-minutes."]}}